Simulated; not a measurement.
{"material": "amorphous SiO₂/largely crystalline HfO₂ with an oxide layer of 75% Tl and 25% Lu", "family": "dipole layers between amorphous silica and largely crystalline hafnia", "design": {"dopant": "Tl", "codopant": "Lu", "share": 25}, "added_cations_1e14_per_cm2": {"Lu": 1.81, "Tl": 5.44}, "method": "Learned potentials made this structure. NEP89 quenched the two films, and PET-MAD relaxed them, and then, with every mass set to 25 u, melted the middle of the stack at 5000 K, held it at 3200 K for 4.5 ps, cooled it to 1400 K in 9 ps and then to 100 K, and relaxed it. r²SCAN at 500 eV (PAW, Γ point, dipole correction) then relaxed it for up to 12 steps, towards 0.12 eV/Å. Atoms tagged 0 stayed where the potentials put them, and those tagged 2 moved as one body. The undoped stacks' and crystalline oxides' values were calculated beforehand in the DFT code, with the same PAW files. A threshold shift is the vacuum step of a blank, which is the same stack with a layer of HfO₂, less this stack's.", "check_against_measurements": "This method missed its check: for six elements, differences between mean shifts were 0.32 V off, where 0.25 was allowed and predicting no change gives 0.44. That supports a large change's direction, and not its size. The other quantities are unchecked. No measured shift was compared for Lu. No measured shift was compared for Tl.", "limits": "There is no silicon channel, gate metal or fixed charge, and the layer was put at the interface by hand. The potentials have no explicit long-range electrostatics. PET-MAD's energies favour large dipoles more than r²SCAN's do, so it probably exaggerates differences between layers. The slab's free faces can set its gap. The melt's height is fixed by an assumed volume for each oxide, which the added thickness mostly repeats.", "note": "This is one small glass. Its step scatters from glass to glass by 0.6 to 1.2 V, depending on the layer, so only the mean of many is a prediction. A state's shares are as the DFT code divides it among the atoms, and another division would give other shares.", "zero_of_the_shifts": "The blank only adds HfO₂ to HfO₂, which should shift nothing, yet its vacuum step lies 0.26 ± 0.05 V from that of the stack with no layer, for an unknown cause. So the zero of these shifts is unsure by about that much, and those from the blank were mostly more negative than the measured ones.", "threshold_shift_of_all_cells_V": {"mean": -0.872, "standard_error": 0.071, "cells": 125, "mean_from_the_stack_with_no_layer": -0.607}, "r2SCAN": {"vacuum_step_hafnia_less_silica_eV": -0.883, "slab_gap_eV": 3.857, "highest_filled_state_shares": {"O": 0.67, "Si": 0.01, "Hf": 0.03, "Tl": 0.28, "Lu": 0.02}, "lowest_empty_state_shares": {"O": 0.4, "Si": 0.0, "Hf": 0.51, "Tl": 0.09, "Lu": 0.0}, "threshold_shift_V": -0.813, "largest_force_left_eV_per_angstrom": 0.112, "dopants": {"Lu": {"effective_coordination_number": 4.55, "oxygen_bond_angstrom": 2.154, "share_of_its_oxygens_on_Si": 0.7, "share_of_its_oxygens_on_Hf": 0.3}, "Tl": {"effective_coordination_number": 4.15, "oxygen_bond_angstrom": 2.649, "share_of_its_oxygens_on_Si": 0.56, "share_of_its_oxygens_on_Hf": 0.56}}, "Si_O_Si_bridges": 43, "oxygens_on_one_Si": 10, "O_O_bonds": 0}, "structure_from_the_learned_potentials": {"cell_angstrom": [10.5, 10.5, 29.0], "elements": "O O O O O Si Si O O O O O O O Si O O Si O O O Si Si Si Si O O Si O O O Si O Si O O O O O O O Si O O O Si O Si O O Si Si O O Si O Si O O Si Si O O O Si O Si O O Si O Si O O O O Hf Hf O Hf Hf O O O O O O O O Hf O O Hf Hf O Hf O Hf Hf O O O Hf O Hf Hf O Hf O Hf O O O O Hf O Hf Hf O Hf O Hf O Hf O O O O O O O O O O O O O O O Hf Hf Hf O O O Tl Tl Tl Lu O Tl O O O Tl Lu Tl O", "tags": "00010000110000011110000101110100111110010010011010111110110100111001111021121221221111122221212221111121122211212212122211121112221211222121211211111111111111", "positions_angstrom": [[8.595, 2.858, 5.162], [7.49, 2.323, 7.473], [4.572, 2.184, 7.757], [5.372, 6.445, 11.339], [8.938, 7.068, 8.414], [7.246, 3.088, 6.064], [4.482, 1.883, 6.168], [7.182, 4.684, 6.346], [7.66, 3.07, 11.666], [4.812, 0.1, 9.302], [0.291, 10.341, 7.827], [3.583, 8.041, 5.711], [9.866, 8.601, 6.121], [5.073, 6.066, 6.275], [10.054, 2.414, 5.765], [0.494, 6.598, 12.611], [2.865, 6.045, 11.917], [4.924, 1.689, 9.243], [3.865, 2.308, 10.305], [5.875, 2.416, 5.484], [7.478, 7.368, 6.312], [3.532, 6.531, 6.315], [8.811, 2.454, 8.395], [5.591, 8.031, 11.016], [6.568, 6.095, 6.849], [8.834, 3.744, 9.335], [2.28, 10.362, 10.149], [4.157, 2.544, 11.915], [2.935, 6.519, 7.835], [3.647, 4.943, 9.694], [10.207, 0.818, 5.427], [3.209, 9.513, 6.298], [4.613, 4.11, 12.03], [1.034, 9.717, 11.061], [0.833, 0.103, 12.379], [2.842, 2.218, 12.709], [9.014, 1.16, 9.309], [2.65, 5.409, 5.501], [6.499, 6.269, 8.47], [6.4, 1.974, 9.826], [4.184, 0.282, 5.923], [2.167, 3.931, 6.042], [1.238, 5.821, 9.863], [8.343, 9.506, 7.94], [10.048, 2.59, 7.375], [7.675, 6.775, 9.463], [5.495, 1.696, 12.3], [9.527, 10.202, 8.837], [8.013, 5.729, 10.692], [0.786, 3.398, 5.339], [4.147, 5.399, 11.18], [2.52, 2.365, 17.022], [10.141, 9.564, 10.177], [4.217, 8.384, 10.218], [1.456, 6.633, 11.353], [2.064, 4.099, 7.676], [3.54, 9.626, 9.425], [4.003, 3.01, 17.274], [1.741, 9.798, 5.703], [8.598, 4.152, 10.878], [8.673, 8.107, 7.145], [3.147, 9.31, 7.901], [1.602, 8.202, 11.06], [5.847, 8.976, 12.304], [7.366, 9.55, 12.74], [3.262, 2.797, 5.637], [2.335, 5.307, 8.747], [6.995, 8.075, 10.155], [7.614, 0.29, 11.631], [6.849, 1.686, 11.379], [9.82, 4.394, 11.823], [0.245, 10.005, 6.237], [3.913, 2.653, 23.771], [10.197, 2.691, 20.208], [10.075, 0.732, 18.02], [1.471, 2.652, 23.831], [6.458, 9.517, 18.386], [2.62, 4.401, 23.406], [9.121, 7.901, 21.817], [9.063, 1.005, 19.656], [0.032, 6.151, 22.307], [9.161, 9.656, 23.767], [6.244, 4.668, 17.685], [0.735, 6.024, 16.097], [2.59, 9.578, 19.611], [7.622, 7.777, 18.229], [2.432, 1.504, 15.647], [9.161, 2.656, 23.77], [6.719, 2.653, 23.824], [2.619, 0.901, 23.405], [6.4, 0.904, 22.006], [4.981, 6.269, 20.18], [7.866, 4.403, 23.398], [6.301, 6.306, 18.694], [1.471, 9.65, 23.83], [0.034, 2.653, 22.301], [9.123, 0.91, 21.813], [1.048, 9.929, 18.282], [0.696, 6.192, 18.061], [5.224, 0.655, 18.099], [1.001, 3.807, 14.262], [9.678, 4.74, 17.874], [2.62, 7.9, 23.407], [10.324, 9.664, 20.172], [10.255, 4.132, 15.722], [5.282, 6.154, 22.297], [6.396, 4.404, 22.007], [7.867, 7.902, 23.399], [5.101, 9.621, 20.173], [5.863, 2.72, 18.01], [3.873, 0.904, 21.819], [7.831, 9.806, 19.803], [6.72, 6.154, 23.822], [3.913, 9.656, 23.776], [9.038, 7.958, 19.712], [3.871, 7.907, 21.82], [3.915, 0.757, 19.659], [7.87, 0.904, 23.396], [1.148, 0.902, 22.015], [0.035, 9.651, 22.3], [10.322, 6.129, 20.079], [8.962, 4.287, 19.664], [7.785, 5.949, 19.953], [5.282, 2.653, 22.298], [9.716, 2.068, 15.247], [8.812, 5.142, 14.734], [6.759, 2.359, 16.203], [1.146, 4.404, 22.02], [1.473, 6.151, 23.838], [3.916, 6.154, 23.774], [2.382, 1.267, 18.314], [6.721, 9.654, 23.825], [5.06, 7.956, 18.138], [10.402, 8.024, 18.178], [9.118, 4.409, 21.814], [3.869, 4.407, 21.817], [9.161, 6.152, 23.778], [7.773, 2.6, 19.138], [1.148, 7.898, 22.018], [8.04, 1.014, 15.612], [5.282, 9.654, 22.301], [3.729, 7.886, 19.696], [2.467, 6.672, 18.812], [6.398, 7.904, 22.008], [1.733, 9.298, 16.6], [6.385, 4.541, 14.92], [2.794, 5.321, 14.733], [2.69, 4.138, 19.707], [9.049, 6.218, 12.922], [7.39, 10.407, 14.127], [3.801, 9.889, 15.563], [7.652, 10.27, 17.034], [8.307, 8.254, 12.81], [4.964, 2.49, 20.002], [0.016, 8.306, 15.175], [1.192, 1.738, 13.968], [1.127, 2.57, 10.594], [1.397, 3.518, 17.056]]}, "structure_after_r2SCAN": {"cell_angstrom": [10.5, 10.5, 29.0], "elements": "O O O O O Si Si O O O O O O O Si O O Si O O O Si Si Si Si O O Si O O O Si O Si O O O O O O O Si O O O Si O Si O O Si Si O O Si O Si O O Si Si O O O Si O Si O O Si O Si O O O O Hf Hf O Hf Hf O O O O O O O O Hf O O Hf Hf O Hf O Hf Hf O O O Hf O Hf Hf O Hf O Hf O O O O Hf O Hf Hf O Hf O Hf O Hf O O O O O O O O O O O O O O O Hf Hf Hf O O O Tl Tl Tl Lu O Tl O O O Tl Lu Tl O", "tags": "00010000110000011110000101110100111110010010011010111110110100111001111021121221221111122221212221111121122211212212122211121112221211222121211211111111111111", "positions_angstrom": [[8.595, 2.858, 5.162], [7.49, 2.323, 7.473], [4.572, 2.184, 7.757], [5.351, 6.415, 11.358], [8.938, 7.068, 8.414], [7.246, 3.088, 6.064], [4.482, 1.883, 6.168], [7.182, 4.684, 6.346], [7.655, 3.048, 11.644], [4.809, 0.082, 9.309], [0.291, 10.341, 7.827], [3.583, 8.041, 5.711], [9.866, 8.601, 6.121], [5.073, 6.066, 6.275], [10.054, 2.414, 5.765], [0.465, 6.547, 12.608], [2.838, 5.979, 11.924], [4.917, 1.671, 9.238], [3.853, 2.282, 10.295], [5.875, 2.416, 5.484], [7.478, 7.368, 6.312], [3.532, 6.531, 6.315], [8.811, 2.454, 8.395], [5.582, 7.998, 11.013], [6.568, 6.095, 6.849], [8.79, 3.764, 9.294], [2.267, 10.306, 10.146], [4.134, 2.483, 11.909], [2.935, 6.519, 7.835], [3.652, 4.944, 9.685], [10.207, 0.818, 5.427], [3.209, 9.513, 6.298], [4.578, 4.058, 12.025], [1.023, 9.614, 11.006], [0.794, -0.067, 12.35], [2.829, 2.112, 12.702], [9.032, 1.165, 9.317], [2.65, 5.409, 5.501], [6.499, 6.269, 8.47], [6.395, 1.955, 9.818], [4.184, 0.282, 5.923], [2.167, 3.931, 6.042], [1.218, 5.757, 9.859], [8.343, 9.506, 7.94], [10.048, 2.59, 7.375], [7.671, 6.777, 9.459], [5.494, 1.661, 12.29], [9.527, 10.202, 8.837], [7.974, 5.709, 10.678], [0.786, 3.398, 5.339], [4.133, 5.362, 11.186], [2.274, 1.923, 16.884], [10.124, 9.498, 10.142], [4.214, 8.352, 10.21], [1.431, 6.56, 11.352], [2.064, 4.099, 7.676], [3.543, 9.601, 9.426], [3.768, 2.508, 17.159], [1.741, 9.798, 5.703], [8.569, 4.135, 10.84], [8.673, 8.107, 7.145], [3.147, 9.31, 7.901], [1.592, 8.107, 10.984], [5.854, 8.951, 12.292], [7.406, 9.483, 12.678], [3.262, 2.797, 5.637], [2.335, 5.307, 8.747], [6.966, 8.068, 10.128], [7.617, 0.264, 11.604], [6.845, 1.657, 11.368], [9.826, 4.376, 11.734], [0.245, 10.005, 6.237], [3.589, 2.141, 23.597], [9.904, 2.162, 20.021], [9.554, 0.198, 17.678], [1.147, 2.14, 23.657], [6.131, 8.977, 18.175], [2.296, 3.89, 23.232], [8.797, 7.389, 21.643], [8.728, 0.507, 19.515], [-0.292, 5.639, 22.133], [8.837, 9.145, 23.593], [5.961, 4.147, 17.542], [0.514, 5.667, 15.996], [2.274, 9.072, 19.364], [7.324, 7.241, 18.095], [2.239, 1.039, 15.526], [8.837, 2.144, 23.596], [6.395, 2.142, 23.65], [2.295, 0.389, 23.231], [6.076, 0.392, 21.832], [4.674, 5.765, 20.016], [7.542, 3.891, 23.224], [5.989, 5.78, 18.536], [1.147, 9.138, 23.656], [-0.29, 2.141, 22.127], [8.799, 0.398, 21.639], [0.727, 9.52, 18.096], [0.413, 5.714, 17.949], [4.917, 0.15, 17.929], [0.872, 3.572, 14.096], [9.421, 4.242, 17.706], [2.296, 7.388, 23.233], [10.015, 9.243, 19.973], [10.076, 3.783, 15.536], [4.958, 5.642, 22.123], [6.072, 3.892, 21.833], [7.543, 7.391, 23.225], [4.768, 9.11, 20.004], [5.622, 2.2, 17.887], [3.549, 0.392, 21.645], [7.512, 9.321, 19.595], [6.396, 5.642, 23.649], [3.589, 9.144, 23.603], [8.72, 7.468, 19.532], [3.547, 7.396, 21.646], [3.611, 0.256, 19.481], [7.546, 0.392, 23.223], [0.824, 0.391, 21.841], [-0.289, 9.139, 22.126], [10.007, 5.629, 19.924], [8.672, 3.792, 19.494], [7.472, 5.419, 19.794], [4.958, 2.141, 22.124], [9.666, 1.765, 15.131], [8.648, 4.841, 14.557], [6.8, 1.839, 16.269], [0.822, 3.892, 21.846], [1.149, 5.639, 23.664], [3.592, 5.642, 23.6], [2.025, 0.822, 18.166], [6.397, 9.142, 23.651], [4.736, 7.419, 17.95], [10.122, 7.559, 18.049], [8.794, 3.898, 21.64], [3.545, 3.896, 21.643], [8.837, 5.641, 23.604], [7.461, 2.099, 19.081], [0.824, 7.386, 21.844], [8.151, 0.536, 15.79], [4.958, 9.142, 22.127], [3.43, 7.387, 19.524], [2.18, 6.127, 18.706], [6.074, 7.393, 21.834], [1.426, 8.882, 16.449], [6.336, 3.946, 14.74], [2.65, 5.046, 14.664], [2.391, 3.611, 19.543], [9.0, 6.131, 12.885], [7.539, 10.244, 14.095], [3.569, 9.416, 15.37], [7.232, 9.569, 16.739], [8.314, 8.165, 12.623], [4.674, 1.966, 19.853], [-0.326, 7.899, 15.216], [1.084, 1.487, 13.848], [1.106, 2.616, 10.612], [1.2, 3.12, 16.877]]}, "run_times": ["melt and quench of 2 cells with the learned potential PET-MAD, 64 runs (158 atoms): 1,978 to 5,809 s each on 4 vCPUs (AMD EPYC, Intel Xeon).", "r²SCAN relaxation, 126 runs (158 atoms): 113 to 1,008 s each on 16 vCPUs (AMD EPYC, Intel Xeon).", "HSE06 single point, 3 runs (158 atoms): 393 to 486 s each on 16 vCPUs (AMD EPYC)."]}